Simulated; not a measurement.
{"subject": "A step of wet etching: the Si–O bond of Si(CH=CH₂)(CH₃)₂–OSiH₃, attacked in water by OH⁻, with 3 further water molecules", "context": "The cluster is a free molecule that stands for one site of a silylated oxide or low-k film, with no lattice to hold it. The etchant is met in TMAH, KOH and ammonia baths. Clusters and etchants are crossed systematically, so this needn't be a workable etch, and one step's rate isn't a film's etch rate.", "cluster_smiles": "C=C[Si:1](C)(C)[O:2][SiH3]", "etchant_smiles": "[OH-:3]", "numbered_atoms": "1 is the centre, 2 leaves it, and 3 or an atom like it attacks. Protons on N, O, S and halogens are free to move, so the names are of the starting forms.", "total_charge": -1, "method": {"search": "A learned potential (OrbMol-v2), with a correction for the solvent that we fitted to DFT, searched at random for the complexes, intermediates and saddles, with protons passing directly or by way of the other molecules. It kept only paths on which the named etchant breaks the named bond, though a water may bind the centre too, and which leave the cluster's other bonds whole. So an attack by another of the molecules, on another bond or on a capping group may be faster. Most of that search ran on a quicker network that we taught to copy the potential, which then refined the lowest. All structures are closed shells, so no path by way of radicals, or of the solid's own electrons and holes, was searched.", "structures_and_vibrations": "B3LYP-D4 in PySCF, in a C-PCM continuum of water with SMD's radii (but at least 2 Å for metals), then converged the lowest candidates, followed each saddle downhill to both its ends by relaxations in short steps, and gave the vibrations, by differences of its forces. Its basis is def2-SVP on H to F, and def2-TZVP on heavier atoms without the main groups' f functions, with diffuse functions on N, chalcogens and halogens. Every structure, vibration and energy here is from DFT or beyond. ", "energies": "Final energies are single points by PySCF, in the def2-TZVPD basis with density fitting, in SMD's continuum of water at 25 °C, with SMD18's radii for Br and I and at least 2 Å for each metal. Elements past Kr have def2's scalar-relativistic core potentials, and there is no other relativity, no spin–orbit coupling and no counterpoise correction. The second continuum is C-PCM, with 1.2 times the van der Waals radii (1.32 Å for H, and at least 2.4 Å for metals) and no surface tensions. The values in a vacuum are on the same structures. There most ions with two or more negative charges don't bind their last electrons, which only the basis holds in. CCSD(T) is a composite estimate of its basis limit in a vacuum, with ωB97M-V's solvation energy added: Hartree–Fock in quadruple zeta, MP2's correlation extrapolated from triple and quadruple zeta (both by PySCF), and Psi4's DLPNO-CCSD(T) less its local MP2 in triple zeta, with its normal cut-offs, but for a tight one on pairs and looser ones on triples. The bases are jun-cc-pV(n+d)Z for H, B to F and Al to Cl, cc-pwCVnZ for the d block, and aug-cc-pwCVnZ less its highest diffuse shell for the heavier p block, with core potentials from Cu on. The d block's outer cores and the heavier p block's d shells are correlated, and other cores are frozen. On 14 small reactions of ours, the local approximation was 0.014 eV (0.6% of their mean size) from canonical CCSD(T) on average, and at most 0.04 eV (3%), and bound every complex a little too weakly.", "charges_and_bond_orders": "Charges, Wiberg's bond orders (both in intrinsic atomic orbitals) and frontier levels are ωB97M-V's in SMD. Atoms are numbered by their lines in that point's own structure, and angles are in degrees.", "free_energies": "A free energy adds to each method's energy the zero-point and thermal terms of a rigid rotor and harmonic oscillator, with Grimme's free-rotor entropy for soft modes, at 1 mol/L. Each state is the lowest arrangement that was found for it, with no symmetry number or entropy of conformers, so values are for one bond. Changes of conformer and of hydrogen bonds, the moves of protons away from an intermediate's centre or within the reactants' and products' complexes, and a metal's uptake of water are all taken to be fast.", "barriers_and_rates": "The barrier is the largest rise in free energy along the path, from the separate reactants, their complex, or any intermediate that is reached before that rise's top. B3LYP-D4, with estimated thermal terms, judges which minima off the path are so reached. But where such a minimum seemed deep enough to raise the barrier, and its way in lay within about 30 kJ/mol of that top, ωB97M-V at 25 °C settles it for all methods. Every method's barrier is along the path that is lowest by ωB97M-V, which needn't be its own lowest. Rates are Eyring's, with no tunnelling or recrossing. The continuum is that of pure water at 25 °C at every temperature, which is a rough stand-in for a hot or concentrated bath, and its own entropy is counted in the energy. Bringing molecules together costs a gas's entropy here, so a barrier from the separate reactants probably grows too fast with temperature, by roughly 15 kJ/mol in 100 K, and these rates give no reliable activation energy."}, "known_errors": "These calculations missed their check against measurements, in every method. On 31 measured rates of molecules in water, ωB97M-V's barriers are 13 kJ/mol (17%) off on average, which is over a hundredfold in rate. It orders 49 of 53 clearly different pairs of molecules' rates rightly, but its differences are about as far off as the measured ones are large. Against 19 etch rates of Si, Ge and their compounds, each taken as one site's barrier, it's 27 kJ/mol (30%) off, and orders only 16 of 21 clear pairs rightly, so it doesn't predict selectivities. Its 22 activation energies are 30 kJ/mol (51%) too low on average. No molecule tested an oxidation, fluoride's attack on Si, or any bond of Si or Ge but Si–O, and nothing tested HfO₂, ZrO₂, a low-k film or any III–V compound but AlN. For Si–O bonds, ωB97M-V's barriers are 13 kJ/mol (19%) too high on average for four methylsiloxanes with H₃O⁺ and OH⁻, but 30 (30%) too low against six etch rates of silica. Water's own path also runs in such a bath, so a barrier above water's doesn't mean that this etchant slows the step. In our own tests, three new searches in place of the one, with an earlier and less thorough way of following them up, moved 102 barriers by 4 kJ/mol (6%) on average, 13 of them by over 10, and by at most 26. Converging and vibrating the structures again in a triple-zeta basis on every atom moved 21 smaller cases' barriers by 1.2 kJ/mol (1.4%) on average, and by at most 4. The forces leave out the grid's response. Adding it, on a finer grid, moved 34 structures' free energies by 0.3 kJ/mol on average (0.4% of a typical barrier), and by at most 3.", "separate_reactants": {"about": "The zero of every level is the cluster alone at 1 mol/L, and the etchant together with its waters at 1 mol/L, each in the continuum.", "cluster": {"centre": "Si3", "centre's_charge": 1.57, "centre's_neighbours": [{"atoms": "Si3–O6", "group": "O(Si), which leaves", "length_ang": 1.665, "bond_order": 0.71, "charge": -1.01, "hydrogen_bonds_accepted": 0}, {"atoms": "Si3–C2", "group": "CH(C)", "length_ang": 1.863, "bond_order": 0.8, "charge": -0.58, "angle_from_the_leaving_atom": 108}, {"atoms": "Si3–C4", "group": "CH₃", "length_ang": 1.864, "bond_order": 0.83, "charge": -0.91, "angle_from_the_leaving_atom": 109}, {"atoms": "Si3–C5", "group": "CH₃", "length_ang": 1.861, "bond_order": 0.84, "charge": -0.91, "angle_from_the_leaving_atom": 108}], "highest_filled_eV": -9.855, "lowest_empty_eV": 1.034, "imaginary_modes_counted_as_real_per_cm": ["19i"]}, "etchant_with_its_waters": {"molecules": "OH⁻ + 3 H₂O", "highest_filled_eV": -9.85}}, "mechanism": "associative: the centre takes a new group, and the bond breaks afterwards", "lowest_path_found": [{"point": "the reactants' complex", "molecules": "Si₂C₄H₁₂O + OH⁻ + 3 H₂O", "free_energy_at_25_C_kJ_per_mol": {"ωB97M-V": 35.3, "PBE0-D3(BJ)": 35.2, "r²SCAN-D4": 34.0, "LC-ωPBE-D3(BJ)": 37.4, "ωB97M-V in C-PCM": 45.8}, "energy_without_thermal_terms_by_ωB97M-V_kJ_per_mol": -30.0, "centre": "Si3", "centre's_charge": 1.56, "centre's_neighbours": [{"atoms": "Si3–O6", "group": "O(Si), which leaves", "length_ang": 1.678, "bond_order": 0.69, "charge": -0.99, "hydrogen_bonds_accepted": 1}, {"atoms": "Si3–C2", "group": "CH(C)", "length_ang": 1.865, "bond_order": 0.81, "charge": -0.58, "angle_from_the_leaving_atom": 107}, {"atoms": "Si3–C4", "group": "CH₃", "length_ang": 1.862, "bond_order": 0.84, "charge": -0.91, "angle_from_the_leaving_atom": 108}, {"atoms": "Si3–C5", "group": "CH₃", "length_ang": 1.856, "bond_order": 0.85, "charge": -0.9, "angle_from_the_leaving_atom": 108}]}, {"point": "saddle 1", "what": "Between the two ends of its descents, Si3–O10 forms.", "unstable_mode_per_cm": "94i", "that_mode_mostly_changes": ["Si3–O10"], "free_energy_at_25_C_kJ_per_mol": {"ωB97M-V": 63.4, "PBE0-D3(BJ)": 69.4, "r²SCAN-D4": 61.7, "LC-ωPBE-D3(BJ)": 71.0, "ωB97M-V in C-PCM": 63.8}, "energy_without_thermal_terms_by_ωB97M-V_kJ_per_mol": -5.0, "centre": "Si3", "centre's_charge": 1.52, "centre's_neighbours": [{"atoms": "Si3–O6", "group": "O(Si), which leaves", "length_ang": 1.734, "bond_order": 0.6, "charge": -1.03, "hydrogen_bonds_accepted": 0}, {"atoms": "Si3–C2", "group": "CH(C)", "length_ang": 1.875, "bond_order": 0.8, "charge": -0.54, "angle_from_the_leaving_atom": 100}, {"atoms": "Si3–C4", "group": "CH₃", "length_ang": 1.871, "bond_order": 0.84, "charge": -0.88, "angle_from_the_leaving_atom": 97}, {"atoms": "Si3–C5", "group": "CH₃", "length_ang": 1.876, "bond_order": 0.84, "charge": -0.88, "angle_from_the_leaving_atom": 102}, {"atoms": "Si3–O10", "group": "OH", "length_ang": 2.485, "bond_order": 0.16, "charge": -0.9, "hydrogen_bonds_accepted": 2, "angle_from_the_leaving_atom": 177}]}, {"point": "intermediate 1", "what": "an adduct", "molecules": "Si₂C₄H₁₃O₂⁻ + 3 H₂O", "free_energy_at_25_C_kJ_per_mol": {"ωB97M-V": 53.9, "PBE0-D3(BJ)": 64.8, "r²SCAN-D4": 58.4, "LC-ωPBE-D3(BJ)": 63.6, "ωB97M-V in C-PCM": 55.5}, "energy_without_thermal_terms_by_ωB97M-V_kJ_per_mol": -22.0, "centre": "Si3", "centre's_charge": 1.5, "centre's_neighbours": [{"atoms": "Si3–O6", "group": "O(Si), which leaves", "length_ang": 1.96, "bond_order": 0.38, "charge": -1.02, "hydrogen_bonds_accepted": 1}, {"atoms": "Si3–C2", "group": "CH(C)", "length_ang": 1.882, "bond_order": 0.78, "charge": -0.53, "angle_from_the_leaving_atom": 91}, {"atoms": "Si3–C4", "group": "CH₃", "length_ang": 1.892, "bond_order": 0.83, "charge": -0.87, "angle_from_the_leaving_atom": 86}, {"atoms": "Si3–C5", "group": "CH₃", "length_ang": 1.894, "bond_order": 0.81, "charge": -0.88, "angle_from_the_leaving_atom": 88}, {"atoms": "Si3–O9", "group": "OH", "length_ang": 1.86, "bond_order": 0.48, "charge": -0.92, "hydrogen_bonds_accepted": 1, "angle_from_the_leaving_atom": 175}]}, {"point": "saddle 2", "what": "Between the two ends of its descents, Si3–O6 breaks.", "unstable_mode_per_cm": "118i", "that_mode_mostly_changes": ["Si3–O6"], "free_energy_at_25_C_kJ_per_mol": {"ωB97M-V": 59.1, "PBE0-D3(BJ)": 69.2, "r²SCAN-D4": 62.1, "LC-ωPBE-D3(BJ)": 69.3, "ωB97M-V in C-PCM": 62.2}, "energy_without_thermal_terms_by_ωB97M-V_kJ_per_mol": -15.5, "centre": "Si3", "centre's_charge": 1.51, "centre's_neighbours": [{"atoms": "Si3–O6", "group": "O(Si), which leaves", "length_ang": 2.293, "bond_order": 0.22, "charge": -1.06, "hydrogen_bonds_accepted": 1}, {"atoms": "Si3–C2", "group": "CH(C)", "length_ang": 1.877, "bond_order": 0.8, "charge": -0.53, "angle_from_the_leaving_atom": 79}, {"atoms": "Si3–C4", "group": "CH₃", "length_ang": 1.874, "bond_order": 0.85, "charge": -0.87, "angle_from_the_leaving_atom": 83}, {"atoms": "Si3–C5", "group": "CH₃", "length_ang": 1.875, "bond_order": 0.84, "charge": -0.88, "angle_from_the_leaving_atom": 90}, {"atoms": "Si3–O8", "group": "OH", "length_ang": 1.782, "bond_order": 0.56, "charge": -0.9, "hydrogen_bonds_accepted": 1, "angle_from_the_leaving_atom": 172}]}, {"point": "the products' complex", "molecules": "SiC₄H₁₀O + SiH₃O⁻ + 3 H₂O", "free_energy_at_25_C_kJ_per_mol": {"ωB97M-V": 0.1, "PBE0-D3(BJ)": -1.6, "r²SCAN-D4": -5.6, "LC-ωPBE-D3(BJ)": 5.0, "ωB97M-V in C-PCM": 1.6}, "energy_without_thermal_terms_by_ωB97M-V_kJ_per_mol": -69.3, "centre": "Si3", "centre's_charge": 1.56, "centre's_neighbours": [{"atoms": "Si3–O6", "group": "O(Si), which leaves", "length_ang": 3.656, "bond_order": 0, "charge": -1.03, "hydrogen_bonds_accepted": 3}, {"atoms": "Si3–C2", "group": "CH(C)", "length_ang": 1.872, "bond_order": 0.78, "charge": -0.58}, {"atoms": "Si3–C4", "group": "CH₃", "length_ang": 1.864, "bond_order": 0.84, "charge": -0.91}, {"atoms": "Si3–C5", "group": "CH₃", "length_ang": 1.865, "bond_order": 0.83, "charge": -0.91}, {"atoms": "Si3–O10", "group": "OH", "length_ang": 1.664, "bond_order": 0.76, "charge": -0.91, "hydrogen_bonds_accepted": 1}]}], "barrier": {"at_25_C_kJ_per_mol": {"ωB97M-V": 63.4, "PBE0-D3(BJ)": 69.4, "r²SCAN-D4": 62.1, "LC-ωPBE-D3(BJ)": 71.0, "ωB97M-V in C-PCM": 63.8}, "range_over_the_methods_kJ_per_mol": 8.9, "that_range_as_percent_of_ωB97M-V's_barrier": 14, "by_ωB97M-V_it_runs": "from the separate reactants to saddle 1", "its_parts_by_ωB97M-V_kJ_per_mol": {"energy_in_a_vacuum": -61.4, "the_continuum": 56.4, "zero_point_energy": 10.4, "thermal_enthalpy": -2.9, "minus_T_times_entropy": 60.9}, "the_same_rise_by_the_structures'_B3LYP-D4_kJ_per_mol": 76.3}, "rates": [{"celsius": 25, "barrier_by_ωB97M-V_kJ_per_mol": 63.4, "log10_of_the_rate_per_second_with_1_mol_per_L_of_etchant": {"ωB97M-V": 1.7, "PBE0-D3(BJ)": 0.6, "r²SCAN-D4": 1.9, "LC-ωPBE-D3(BJ)": 0.3, "ωB97M-V in C-PCM": 1.6}, "log10_of_the_dilute_rate_constant_from_the_separate_reactants_by_ωB97M-V_L_per_mol_s": 1.7}, {"celsius": 80, "barrier_by_ωB97M-V_kJ_per_mol": 74.5, "log10_of_the_rate_per_second_with_1_mol_per_L_of_etchant": {"ωB97M-V": 1.8, "PBE0-D3(BJ)": 1.0, "r²SCAN-D4": 2.0, "LC-ωPBE-D3(BJ)": 0.7, "ωB97M-V in C-PCM": 1.8}}], "net_reaction": {"about": "That bond's reaction with the neutral reagent, between separate molecules in the continuum with no explicit water, each at 1 mol/L but for water, which is pure. Against eight measured equilibria, ωB97M-V's net reactions are 28 kJ/mol (109%) too favourable for the four in which HF replaces a borate's OH, and 6 (47%) off on average for the rest.", "smiles": "C=C[Si](C)(C)O[SiH3] + O >> C=C[Si](C)(C)O + O[SiH3]", "free_energy_at_25_C_kJ_per_mol": {"ωB97M-V": 8.2, "PBE0-D3(BJ)": 9.3, "r²SCAN-D4": 7.7, "LC-ωPBE-D3(BJ)": 11.2, "CCSD(T)": 10.1, "ωB97M-V in C-PCM": 8.5}, "energy_without_thermal_terms_by_ωB97M-V_kJ_per_mol": 22.0}, "other_saddles_or_held_points": {"about": "These are the structures' own B3LYP-D4 energies, with no thermal terms, above the reactants' complex. None is on the paths above.", "list": [{"between": ["the reactants' complex", "the products' complex"], "is_a_saddle": true, "energy_kJ_per_mol": 65.9, "changing_bonds_ang": ["Si–O 2.72"]}]}, "starts_in_the_search": 9051, "series": ["Si(CH₃)₂R–OSiH₃, in which what changes is the group R on the centre", "Si(CH=CH₂)(CH₃)₂–OSiH₃ with each etchant"], "structures_ang": {"the separate cluster": ["C 1.241 -2.207 -0.353", "C 0.340 -1.697 0.502", "Si -0.519 -0.058 0.290", "C -0.169 1.046 1.750", "C -2.348 -0.296 0.045", "O 0.083 0.654 -1.090", "Si 1.341 1.527 -1.674", "H 1.537 -1.676 -1.266", "H 1.724 -3.177 -0.188", "H 0.091 -2.290 1.395", "H -0.682 2.016 1.641", "H -0.524 0.575 2.683", "H 0.912 1.236 1.856", "H -2.858 0.675 -0.070", "H -2.552 -0.905 -0.850", "H -2.788 -0.811 0.916", "H 1.604 1.104 -3.071", "H 1.006 2.973 -1.659", "H 2.562 1.310 -0.857"], "the reactants' complex": ["C 2.056 -0.638 -1.546", "C 1.997 -0.187 -0.281", "Si 0.866 1.171 0.312", "C 1.860 2.513 1.136", "C -0.200 1.820 -1.061", "O -0.151 0.507 1.470", "Si -0.027 -0.258 2.925", "O -1.580 -1.208 -3.227", "O -2.917 0.220 0.563", "O -2.414 -1.921 -0.864", "O -0.164 -2.834 0.111", "H 2.748 -1.430 -1.854", "H 1.414 -0.229 -2.335", "H 2.678 -0.643 0.453", "H 2.473 2.103 1.956", "H 1.199 3.288 1.557", "H 2.539 2.993 0.412", "H -0.776 1.015 -1.543", "H -0.911 2.568 -0.673", "H 0.422 2.307 -1.829", "H -1.250 -1.065 3.132", "H 0.091 0.744 4.013", "H 1.168 -1.137 2.951", "H -3.106 -2.598 -0.892", "H -0.741 -0.759 -3.047", "H -2.024 0.438 0.883", "H -1.919 -1.496 -2.311", "H -2.773 -0.620 0.016", "H 0.487 -2.171 -0.168", "H -1.047 -2.496 -0.261"], "saddle 1": ["C 2.134 -1.701 -0.565", "C 0.797 -1.578 -0.559", "Si -0.108 0.031 -0.889", "C 0.454 1.562 0.027", "C -1.931 -0.135 -1.302", "O 0.565 0.439 -2.433", "Si 1.030 -0.387 -3.757", "O -2.448 1.209 2.349", "O -0.228 1.737 4.001", "O -0.953 -0.605 1.360", "O 1.090 -0.471 2.881", "H 2.641 -2.651 -0.355", "H 2.791 -0.847 -0.775", "H 0.204 -2.475 -0.335", "H 0.211 2.452 -0.578", "H 1.551 1.537 0.141", "H 0.006 1.679 1.020", "H -2.296 -1.152 -1.084", "H -2.535 0.563 -0.702", "H -2.116 0.076 -2.367", "H 0.273 -1.658 -3.921", "H 2.479 -0.724 -3.721", "H 0.789 0.454 -4.960", "H -1.046 1.657 3.459", "H 0.335 1.004 3.660", "H -2.572 1.870 1.653", "H -1.351 -1.484 1.297", "H -1.890 0.454 1.911", "H 1.842 -0.277 2.304", "H 0.283 -0.578 2.240"], "intermediate 1": ["C -3.335 0.074 -0.242", "C -2.333 -0.748 0.108", "Si -0.506 -0.447 -0.231", "C 0.720 -1.756 0.371", "C -0.102 1.238 -0.998", "O -0.284 0.364 1.540", "Si -1.299 1.154 2.520", "O 1.937 -0.934 -2.782", "O -0.554 -1.285 -1.890", "O 3.552 0.364 -0.853", "O 2.240 1.243 1.509", "H -3.148 1.021 -0.764", "H -4.387 -0.147 -0.025", "H -2.606 -1.676 0.634", "H 0.307 -2.242 1.270", "H 1.673 -1.297 0.674", "H 0.933 -2.534 -0.376", "H -0.487 1.328 -2.026", "H 0.990 1.371 -1.047", "H -0.504 2.069 -0.400", "H -2.064 2.246 1.848", "H -2.305 0.266 3.172", "H -0.519 1.798 3.619", "H 2.307 -1.816 -2.938", "H -1.160 -0.837 -2.498", "H 1.299 0.906 1.556", "H 0.992 -1.098 -2.485", "H 2.924 -0.084 -1.462", "H 3.028 0.625 -0.064", "H 2.689 0.836 2.264"], "saddle 2": ["C 0.518 2.415 -0.666", "C 0.386 1.243 -0.024", "Si -0.904 -0.053 -0.448", "C -1.161 -1.612 0.561", "C -1.507 -0.086 -2.223", "O 1.014 -1.128 -1.099", "Si 2.059 -0.578 -2.194", "O -2.283 0.803 0.290", "O -1.625 0.897 2.927", "O 2.177 -1.508 1.226", "O 0.956 -0.193 3.383", "H 1.289 3.148 -0.399", "H -0.135 2.695 -1.502", "H 1.084 1.032 0.796", "H -0.586 -1.576 1.498", "H -2.225 -1.714 0.825", "H -0.846 -2.508 0.009", "H -2.548 -0.448 -2.239", "H -1.512 0.935 -2.642", "H -0.906 -0.723 -2.885", "H 2.644 -1.689 -3.014", "H 3.234 0.133 -1.596", "H 1.467 0.376 -3.181", "H 2.137 -2.461 1.393", "H -1.905 0.905 1.972", "H -2.353 1.727 0.008", "H 0.072 0.155 3.135", "H 1.720 -1.381 0.332", "H 1.311 -0.636 2.579", "H -1.574 1.831 3.178"], "the products' complex": ["C -3.049 0.555 -0.336", "C -1.952 0.465 -1.109", "Si -0.342 1.376 -0.819", "C -0.040 2.551 -2.234", "C -0.392 2.253 0.826", "O 1.219 -1.221 1.227", "Si 1.933 -0.644 2.552", "O 1.838 -3.398 -0.107", "O 0.968 -2.024 -2.416", "O 0.912 0.282 -0.846", "O -1.352 -1.928 1.294", "H -3.071 1.182 0.564", "H -3.974 0.011 -0.562", "H -2.012 -0.186 -1.995", "H 0.919 3.081 -2.106", "H -0.007 2.009 -3.194", "H -0.843 3.304 -2.296", "H -1.193 3.010 0.850", "H 0.566 2.764 1.015", "H -0.569 1.544 1.651", "H 2.987 -1.564 3.083", "H 2.606 0.671 2.312", "H 0.970 -0.419 3.674", "H 1.228 -4.087 0.195", "H 1.260 -2.612 -1.685", "H 0.907 -1.147 -1.975", "H 1.038 -0.292 -0.014", "H 1.622 -2.593 0.457", "H -1.785 -1.290 0.704", "H -0.390 -1.654 1.287"]}, "run_times": ["search by a learned potential (OrbMol-v2) plus a model of solvation (30 atoms): 1,055 s on 32 vCPUs (AMD EPYC).", "convergence of saddles, with the descents to their ends, by B3LYP-D4 in C-PCM water, in PySCF, 3 runs (30 atoms): 884 to 1,109 s each on 8 vCPUs (AMD EPYC, Intel Xeon).", "relaxation of the lowest candidates by B3LYP-D4 in C-PCM water, in PySCF, 3 runs (30 atoms): 451 to 701 s each on 8 vCPUs (AMD EPYC).", "vibrations by B3LYP-D4 in C-PCM water, in PySCF, 6 runs (19 to 30 atoms): 203 to 1,195 s each on 16 vCPUs (AMD EPYC, Intel Xeon).", "def2-TZVPD single points in PySCF, in four functionals in SMD water, and in ωB97M-V also in C-PCM and a vacuum, 11 runs (3 to 30 atoms): 18 to 1,641 s each on 4 vCPUs (AMD EPYC, Intel Xeon).", "search by a learned potential (OrbMol-v2) plus a model of solvation, 3 runs (11 to 19 atoms): 33 to 298 s each on 16 vCPUs (AMD EPYC, Intel Xeon).", "relaxation of the lowest candidates by B3LYP-D4 in C-PCM water, in PySCF, 5 runs (3 to 19 atoms): 17 to 236 s each on 4 vCPUs (AMD EPYC, Intel Xeon).", "vibrations by B3LYP-D4 in C-PCM water, in PySCF, 4 runs (3 to 16 atoms): 7 to 415 s each on 4 vCPUs (AMD EPYC).", "search by a learned potential (OrbMol-v2) plus a model of solvation, 2 runs (3 to 6 atoms): 10 to 18 s each on 4 vCPUs (AMD EPYC)."]}